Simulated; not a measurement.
{"formula": "TaNiSi", "space_group": "Pnma", "property": "orbital make-up of the electronic states", "method": {"name": "r²SCAN, with Löwdin's projections of the states", "program": "our DFT code", "known_error": "In our tests on 61 crystals, our DFT code and VASP agreed within 0.05 eV on a centre and 1 point on a share nine times in ten, but another choice of orbitals often changes a share by 10 to 60% of itself, and typically moves a centre by 0.1 eV, or by 0.3 for an early metal's d and 0.7 for a metal's p."}, "notes": ["Our DFT code projects the states on free atoms' orbitals, made orthogonal by Löwdin's method, and our own script averages over energy, so counts and shares are approximate.", "A shell's centre is the mean energy of the middle 80% of its filled states, over all its element's atoms, and its marks are the means around their 10% and 90% points. Its count includes its share of the bonds, so a formally empty shell has one too.", "Energies are from the Fermi level, and states are counted down to −12 eV, or −17 for Ta 5d and Si 3p. A shell may have gaps between its marks, so its centre is a mean and needn't be a level. Weight in a distant band can pull a mark far out, and the centre too.", "Densities of states are of both spins, and are converged to about 5%, except beside narrow peaks and in dips. Those at the Fermi level are averaged over about 0.1 eV, so beside a steep edge they take in its tail.", "The rest of the states lies in shells that aren't named, such as most elements' outer s, or in no orbital, as between the atoms. Most metals' empty p shells aren't projected on, so their neighbours' counts and shares take in part of that weight.", "These states are calculated without spin–orbit coupling, which would split Ta 5d."], "structure": {"cell": {"a": 6.18, "b": 3.668, "c": 7.011}, "sites": [["Ta", "4c", 0.0163, 0.25, 0.1769], ["Ni", "4c", 0.1562, 0.25, 0.5704], ["Si", "4c", 0.2828, 0.25, 0.8856]], "relaxed_in": "r²SCAN", "starting_structure": "a calculated one from the Materials Project"}, "values": {"filled_shells": {"Ta 5d": {"electrons_per_atom": 4.2, "centre_eV": -2.94, "lower_mark_eV": -7.0, "upper_mark_eV": -0.5}, "Ni 3d": {"electrons_per_atom": 8.8, "centre_eV": -2.68, "lower_mark_eV": -4.4, "upper_mark_eV": -1.0}, "Si 3p": {"electrons_per_atom": 3.1, "centre_eV": -4.34, "lower_mark_eV": -6.8, "upper_mark_eV": -1.6}}, "states_at_the_fermi_level_per_eV_per_atom": 0.53, "mean_states_per_eV_per_atom_in_ranges_from_the_fermi_level": {"−1.5 to 0 eV": 0.66, "−0.3 to 0 eV": 0.67, "0 to 0.3 eV": 0.45, "0 to 1.5 eV": 0.39}, "shares_at_the_fermi_level_percent": {"Ta 5d": 48, "Ni 3d": 37, "Si 3p": 9, "the rest": 6}, "states_at_the_fermi_level_per_eV_per_atom_of_its_element": {"Ta 5d": 0.75, "Ni 3d": 0.59, "Si 3p": 0.15}}, "ground_state": {"method": "r²SCAN", "program": "our DFT code", "energy_above_hull_meV_per_atom": 0, "magnetic_order": "none"}, "notes_on_the_results": {"notes": ["Within 1.5 eV of the Fermi level the density of states, per eV and atom and averaged over about 0.1 eV, is highest (0.94) at −1.05 eV. Within 1.5 eV of the Fermi level it is lowest (0.17) at +0.85 eV."]}, "run_times": {"this_property": ["Our DFT code, r²SCAN single point with density of states (12 atoms, 300 k-points, 1,980-point k-mesh for the density of states): 31 s on 16 vCPUs (AMD EPYC)."]}}